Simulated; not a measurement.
{"formula": "Mn5(HAsO4)2(AsO4)2·10H2O", "space_group": "P-1", "property": "refractive index and optical absorption", "method": {"name": "r²SCAN+U by independent particles, moved to HSE06's gap, without excitons, local fields, phonons or spin–orbit coupling", "program": "dft", "known_error": "We have no test on magnets, and in our tests on 54 other crystals with direct gaps over 1.2 eV, it missed the refractive index measured below the gap by 3% on average."}, "notes": ["In a magnet one shift for all transitions is crude, and those within an ion's own shell, which colour many such crystals, are missing.", "The onsets share the error of HSE06's gap. In our tests on eight chalcogenides of divalent manganese, HSE06 missed the measured gap by 0.3 eV on average, and was about 1 eV too narrow in the one oxide.", "Coordinates of k are in the reciprocal axes of the conventional cell.", "The remaining notes are on the crystal's structure and ground state.", "In our tests on oxides of divalent Mn or Ni, the gap in r²SCAN with a U was mostly too narrow, by up to 1.8 eV.", "r²SCAN+U can choose the wrong magnetic order, or give one to a crystal that really has none."], "caution": "The crystal's structure or ground state is in some doubt; see the notes after the results.", "values": {"refractive_index_at_long_wavelengths": 1.64, "electronic_permittivity": 2.68, "refractive_index_at_589_nm": 1.66, "refractive_index_at_589_nm_by_polarisation": {"at 34° from c": 1.64, "at 39° from b": 1.65, "at 7° from a": 1.68}, "birefringence_at_long_wavelengths": 0.039, "birefringence_at_589_nm": 0.042, "abbe_number": 47, "onset_of_direct_absorption_at_1_per_μm_eV": 4.66, "onset_above_band_gap_eV": 0.9, "onset_of_direct_absorption_at_10_per_μm_eV": 5.53, "direct_absorption_at_589_nm_per_μm": 0, "efficiency_of_an_ideal_solar_cell_0.5_μm_thick_by_direct_absorption_percent": 0.0}, "measured": ["Measured: refractive index 1.66 (geigerite, at 589 nm, greatest principal value).", "Measured: refractive index 1.601 (geigerite, at 589 nm, least principal value).", "Measured: refractive index 1.63 (geigerite, at 589 nm, middle principal value)."], "structure": {"cell": {"a": 6.781, "b": 7.882, "c": 10.698, "alpha": 81.27, "beta": 81.46, "gamma": 84.21}, "sites": [["Mn", "1a", 0, 0, 0], ["Mn", "2i", 0.1086, 0.6373, 0.5687], ["Mn", "2i", 0.3999, 0.9171, 0.406], ["H", "2i", 0.1062, 0.339, 0.7679], ["H", "2i", 0.0979, 0.4659, 0.1309], ["H", "2i", 0.1272, 0.7614, 0.8522], ["H", "2i", 0.1902, 0.652, 0.979], ["H", "2i", 0.2078, 0.1897, 0.2954], ["H", "2i", 0.2621, 0.472, 0.7746], ["H", "2i", 0.2666, 0.2117, 0.0624], ["H", "2i", 0.3275, 0.4727, 0.1209], ["H", "2i", 0.3562, 0.0199, 0.0996], ["H", "2i", 0.3742, 0.1311, 0.8151], ["H", "2i", 0.4708, 0.727, 0.2156], ["As", "2i", 0.0792, 0.0388, 0.6663], ["As", "2i", 0.4016, 0.3763, 0.3627], ["O", "2i", 0.0227, 0.8291, 0.7013], ["O", "2i", 0.0948, 0.1195, 0.8019], ["O", "2i", 0.1036, 0.8475, 0.4105], ["O", "2i", 0.1248, 0.464, 0.7563], ["O", "2i", 0.167, 0.7695, 0.9351], ["O", "2i", 0.1801, 0.4428, 0.4403], ["O", "2i", 0.2221, 0.4496, 0.073], ["O", "2i", 0.271, 0.0934, 0.0443], ["O", "2i", 0.302, 0.0494, 0.572], ["O", "2i", 0.3555, 0.189, 0.3036], ["O", "2i", 0.4217, 0.6816, 0.5412], ["O", "2i", 0.4842, 0.8518, 0.2136], ["O", "2i", 0.4826, 0.5116, 0.2335]], "relaxed_in": "r²SCAN+U (U = 1.7 eV on Mn)", "starting_structure": "a measured one from the Crystallography Open Database"}, "ground_state": {"method": "r²SCAN+U", "program": "dft", "energy_above_hull_meV_per_atom": 1, "magnetic_order": "ferrimagnetic", "kind_of_order_is_decided_in_this_method": false}, "notes_on_the_results": {"notes": ["Every transition is moved up by 1.10 eV, which makes the least direct gap 4.12 eV, as in HSE06. The band gap in HSE06 is 3.76 eV, and without phonons nothing is absorbed between the two.", "The transition across r²SCAN+U's least direct gap, at a point near k = (0, 0.01, 0.13), is weak: its Kane energy 2|p|²/m is 0.02 eV, as a mean over polarisations. The first transition at that point whose mean Kane energy is 1 eV or more lies 2.31 eV higher.", "Direct absorption that is under 1 per μm, but can still matter in a thick piece, begins at the least direct gap of 4.12 eV.", "Some polarisation reaches 1 per μm at 4.54 eV, and at 4.96 eV all of them do, a spread of 0.43 eV. The first polarisation lies at 5° from a and the last at 32° from b, 87° apart.", "Up to 11 eV, the mean ε₂, smoothed by 0.1 eV, has peaks of 0.61 at 5.8 eV and 2.0 at 9.2 eV.", "The remaining notes are on the crystal's structure and ground state.", "The magnetic order is undecided, since the lowest states are too close to rank with confidence.", "The gap depends on the order: in r²SCAN+U and on the same k-points, another state, with opposed spins and no net moment, has a gap that is 0.14 eV wider."]}, "run_times": {"this_property": ["HSE06 single point with band energies (57 atoms, 18 k-points, bands at 7 k-points, spin-polarised): 1.8 min on 32 vCPUs (AMD EPYC).", "r²SCAN+U single point with independent-particle optics (57 atoms, 96 k-points, 320 bands, k·p interpolation between the k-points, spin-polarised): 8.4 min on 16 vCPUs (AMD EPYC).", "r²SCAN+U single point with independent-particle optics (57 atoms, 96 k-points, 1 k-point for the optics, 105 empty bands, spin-polarised): 8.3 min on 16 vCPUs (AMD EPYC).", "Together these used 5.4 vCPU-hours."]}}